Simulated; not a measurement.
{"formula": "AuTeI", "space_group": "P2_1/c", "property": "Seebeck coefficient against doping and temperature", "of": {"carriers": "holes"}, "method": {"name": "Boltzmann equation at a constant relaxation time, on r²SCAN's bands with spin–orbit coupling and without rVV10", "program": "The DFT code and BoltzTraP2 26.3.1", "known_error": "In our tests on 18 doped crystals with gaps under 1 eV in r²SCAN, it missed 76 measured coefficients by 24 μV/K in the median, and nine in ten by under 100."}, "notes": ["BoltzTraP2 interpolated the bands from 402 k-points that symmetry leaves distinct, and misses further points near the edges by about 1 meV.", "Each mass is that of one parabolic band with as many holes and the same conductivity or Seebeck coefficient. Those are of the holes alone, and count the undoped crystal's own among them.", "The values without an axis are for grains of all orientations side by side. In so low a symmetry the axes are the conductivity's principal ones, which are found anew at each doping and temperature.", "While one sign of carrier conducts, the coefficient depends on how the relaxation time changes with energy, and not on its length. The second set of values has scattering in proportion to the density of states, which in doped crystals missed measurements by more, nearly always falling short, and sometimes had the wrong sign.", "The highest power factor is sought among the dopings of 10¹⁷ to 10²¹ per cm³ that give the coefficient the carriers' own sign, and leave the Fermi level within 0.5 eV of the gap.", "Doping only moves the Fermi level in the static crystal's bands, which is crude at 10²¹ per cm³. Phonon drag and polarons are left out, and whether the crystal can be so doped or so heated isn't calculated.", "The remaining notes are on the crystal's structure and ground state.", "With spin–orbit coupling a gap in r²SCAN+rVV10 is usually too narrow, so it needn't be nearer the real one than the gap without."], "caution": "Some of these results are doubtful; see the notes after them.", "structure": {"cell": {"a": 7.282, "b": 7.672, "c": 7.309, "beta": 105.5}, "sites": [["Au", "4e", 0.0312, 0.1372, 0.2663], ["Te", "4e", 0.1764, 0.634, 0.9862], ["I", "4e", 0.3214, 0.0899, 0.1063]], "relaxed_in": "r²SCAN+rVV10", "starting_structure": "a measured one from the Crystallography Open Database"}, "values": {"net_doping_per_cm3": [1e+18, 1e+19, 1e+20, 1e+21], "seebeck_coefficient_microvolt_per_K": {"300 K": [568, 370, 184, 74], "600 K": [667, 480, 287, 123], "900 K": [11, 444, 338, 154]}, "seebeck_coefficient_with_scattering_by_density_of_states_microvolt_per_K": {"300 K": [506, 309, 121, 18], "600 K": [596, 405, 211, 59], "900 K": [92, 404, 271, 99]}, "seebeck_coefficient_by_axis_microvolt_per_K": {"best conducting": {"300 K": [555, 357, 168, 76], "600 K": [658, 467, 275, 123], "900 K": [135, 470, 331, 150]}, "second": {"300 K": [575, 378, 191, 56], "600 K": [648, 472, 277, 142], "900 K": [-240, 345, 366, 174]}, "third": {"300 K": [615, 419, 237, 89], "600 K": [715, 525, 328, 102], "900 K": [204, 497, 323, 138]}}, "conductivity_over_relaxation_time_1e18_per_ohm_m_s": {"300 K": [0.024, 0.24, 2.2, 13], "600 K": [0.016, 0.16, 1.5, 11], "900 K": [0.064, 0.13, 1.1, 9.4]}, "conductivity_over_relaxation_time_by_axis_1e18_per_ohm_m_s": {"best conducting": {"300 K": [0.045, 0.45, 3.9, 19], "600 K": [0.026, 0.26, 2.4, 17], "900 K": [0.084, 0.2, 1.8, 15]}, "second": {"300 K": [0.018, 0.18, 1.6, 9.8], "600 K": [0.012, 0.12, 1.1, 8.2], "900 K": [0.071, 0.099, 0.82, 7.3]}, "third": {"300 K": [0.0095, 0.095, 0.94, 8.7], "600 K": [0.0094, 0.093, 0.92, 7.8], "900 K": [0.038, 0.091, 0.8, 6.2]}}, "undoped_seebeck_coefficient_microvolt_per_K": {"600 K": -167, "900 K": -110}, "undoped_seebeck_coefficient_with_scattering_by_density_of_states_microvolt_per_K": {"600 K": -5, "900 K": -14}, "undoped_seebeck_coefficient_by_axis_microvolt_per_K": {"best conducting": {"600 K": 30, "900 K": 8}, "second": {"600 K": -468, "900 K": -336}, "third": {"600 K": 76, "900 K": 108}}, "undoped_conductivity_over_relaxation_time_1e18_per_ohm_m_s": {"600 K": 0.0024, "900 K": 0.065}, "undoped_conductivity_over_relaxation_time_by_axis_1e18_per_ohm_m_s": {"best conducting": {"600 K": 0.0031, "900 K": 0.081}, "second": {"600 K": 0.003, "900 K": 0.077}, "third": {"600 K": 0.0012, "900 K": 0.037}}, "undoped_carriers_of_each_sign_per_cm3": {"600 K": 6.4e+16, "900 K": 2.4e+18}, "fermi_level_below_the_valence_band_top_eV": {"300 K": [-0.11, -0.05, 0.02, 0.13], "600 K": [-0.29, -0.17, -0.05, 0.11], "900 K": [-0.41, -0.31, -0.14, 0.07]}, "conductivity_mass_in_electron_masses": {"300 K": [1.2, 1.2, 1.3, 2.2], "600 K": [1.8, 1.8, 1.9, 2.5], "900 K": [2.4, 2.4, 2.5, 3.0]}, "seebeck_mass_in_electron_masses": {"300 K": [1.8, 1.8, 1.8, 2.5], "600 K": [2.1, 2.1, 2.1, 2.3], "900 K": [2.1, 2.1, 2.1, 2.1]}, "highest_power_factor_over_relaxation_time_1e10_W_per_m_K2_s": {"300 K": 7.5, "600 K": 18, "900 K": 23}, "doping_at_that_power_factor_per_cm3": {"300 K": 2e+20, "600 K": 6e+20, "900 K": 7e+20}, "seebeck_coefficient_at_that_power_factor_microvolt_per_K": {"300 K": 155, "600 K": 159, "900 K": 177}, "gap_of_these_bands_eV": 0.88}, "ground_state": {"method": "r²SCAN+rVV10", "program": "dft", "energy_above_hull_meV_per_atom": 0, "magnetic_order": "none"}, "notes_on_the_results": {"notes": ["The undoped crystal's own electrons and holes change the coefficient by 10 μV/K or more up to 10¹⁸ per cm³ at 600 K and up to 10¹⁹ at 900 K, and the second set's often at heavier doping and lower temperature too. Those values hang on the gap, and on giving electrons and holes the same relaxation time. r²SCAN usually makes a gap too narrow. HSE06 gives these bands a gap of 1.15 eV.", "The bands have a gap of 0.88 eV, against a gap of 1.07 eV without spin–orbit coupling.", "Within 0.3 eV of their top, the valence bands have maxima at Γ (one valley), at a point near k = (0, 0.21, 0) (2 valleys, 0.16 eV lower) and at Γ (one valley, 0.23 eV lower). Here k is in the reciprocal axes of the conventional cell. Valleys with a barrier of under 15 meV between them count as one.", "The undoped values hang on the gap, and the coefficient above all on the assumption that electrons and holes have the same relaxation time. At 600 K they hold only for a perfect crystal, since a real one's defects can outnumber so few carriers. At 300 K the gap is too wide for the sums to give them.", "The remaining notes are on the crystal's structure and ground state.", "In our tests on compounds of Rh, Ir, Pd, Pt or Au with oxygen or a halogen, so narrow a gap in r²SCAN+rVV10 was typically 45 to 65% narrower than HSE06's, which may itself be too wide."]}, "run_times": {"this_property": ["r²SCAN single point (12 atoms, 30 k-points): 7 s on 4 vCPUs (AMD EPYC).", "r²SCAN single point (12 atoms, 5×5×5 k-mesh): 15 s on 16 vCPUs (Intel Xeon).", "r²SCAN single point with band energies, 3 runs (12 atoms, 30 k-points): from 13 s (bands at 74 k-points) to 17 s (bands at 79 k-points) on 16 vCPUs, summing to 46 s.", "r²SCAN+SOC single point with band energies, 4 runs (12 atoms, 30 k-points): from 20 s (bands at 39 k-points) to 2.9 min (bands at 170 k-points) on 16 vCPUs, summing to 6.4 min.", "BoltzTraP2, band interpolation and Boltzmann transport (12 atoms, 12 bands, 402 irreducible k-points): 25 s on 4 vCPUs (AMD EPYC).", "BoltzTraP2, band interpolation and search for valleys (12 atoms, 12 bands, 402 irreducible k-points): 17 s on 4 vCPUs (AMD EPYC).", "Together these used 2.0 vCPU-hours."]}}